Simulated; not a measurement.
{"formula": "PrRhSn", "space_group": "P-62m", "property": "orbital make-up of the electronic states", "method": {"name": "r²SCAN, with Löwdin's projections of the states", "program": "our DFT code", "known_error": "In our tests on 61 crystals, our DFT code and VASP agreed within 0.05 eV on a centre and 1 point on a share nine times in ten, but another choice of orbitals often changes a share by 10 to 60% of itself, and typically moves a centre by 0.1 eV, or by 0.3 for an early metal's d and 0.7 for a metal's p."}, "notes": ["Our DFT code projects the states on free atoms' orbitals, made orthogonal by Löwdin's method, and our own script averages over energy, so counts and shares are approximate.", "A shell's centre is the mean energy of the middle 80% of its filled states, over all its element's atoms, and its marks are the means around their 10% and 90% points. Its count includes its share of the bonds, so a formally empty shell has one too.", "Energies are from the Fermi level, and states are counted down to −12 eV, or −17 for Pr 5d, Sn 5s and Sn 5p. A shell may have gaps between its marks, so its centre is a mean and needn't be a level. Weight in a distant band can pull a mark far out, and the centre too.", "Densities of states are of both spins, and are converged to about 5%, except beside narrow peaks and in dips. Those at the Fermi level are averaged over about 0.1 eV, so beside a steep edge they take in its tail.", "The rest of the states lies in shells that aren't named, such as most elements' outer s, or in no orbital, as between the atoms. Most metals' empty p shells aren't projected on, so their neighbours' counts and shares take in part of that weight.", "The d shell of Pr is wide enough to take in part of the neighbours' states, so its weight in the filled states and at the Fermi level can be too high.", "These states are calculated without spin–orbit coupling, which would split Sn 5p.", "The remaining notes are on the crystal's structure and ground state.", "Pr is calculated as trivalent, with its 4f electrons held in the core, so their moment and levels are left out. Its PAW file is pslibrary's, regenerated with an added f projector that was set by agreement with VASP.", "The ground state's values with spin–orbit coupling are our DFT code's without it, plus the changes that VASP finds in r²SCAN, since our DFT code can't add it with our PAW files that hold 4f electrons in the core."], "caution": "The crystal's structure or ground state is in some doubt; see the notes after the results.", "values": {"filled_shells": {"Pr 5d": {"electrons_per_atom": 2.2, "centre_eV": -2.24, "lower_mark_eV": -5.5, "upper_mark_eV": -0.3}, "Rh 4d": {"electrons_per_atom": 8.4, "centre_eV": -2.2, "lower_mark_eV": -3.4, "upper_mark_eV": -1.1}, "Sn 5s": {"electrons_per_atom": 1.3, "centre_eV": -7.59, "lower_mark_eV": -9.2, "upper_mark_eV": -4.0}, "Sn 5p": {"electrons_per_atom": 2.7, "centre_eV": -2.63, "lower_mark_eV": -4.8, "upper_mark_eV": -0.4}}, "states_at_the_fermi_level_per_eV_per_atom": 0.79, "mean_states_per_eV_per_atom_in_ranges_from_the_fermi_level": {"−1.5 to 0 eV": 0.71, "−0.3 to 0 eV": 0.63, "0 to 0.3 eV": 0.55, "0 to 1.5 eV": 0.43}, "shares_at_the_fermi_level_percent": {"Pr 5d": 35, "Sn 5p": 31, "Rh 4d": 26, "Sn 5s": 1, "the rest": 7}, "states_at_the_fermi_level_per_eV_per_atom_of_its_element": {"Pr 5d": 0.84, "Rh 4d": 0.62, "Sn 5s": 0.023, "Sn 5p": 0.72}}, "structure": {"cell": {"a": 7.477, "c": 4.196}, "sites": [["Pr", "3f", 0.4146, 0, 0], ["Rh", "1a", 0, 0, 0], ["Rh", "2d", "1/3", "2/3", 0.5], ["Sn", "3g", 0.7527, 0, 0.5]], "relaxed_in": "r²SCAN", "starting_structure": "a calculated one from the Materials Project"}, "ground_state": {"method": "r²SCAN", "program": "our DFT code", "energy_above_hull_meV_per_atom": 0, "magnetic_order_without_4f_moments": "none"}, "notes_on_the_results": {"notes": ["Within 1.5 eV of the Fermi level the density of states, per eV and atom and averaged over about 0.1 eV, is highest (0.91) at −1.40 eV. Within 1.5 eV of the Fermi level it is lowest (0.27) at +1.40 eV.", "The remaining notes are on the crystal's structure and ground state.", "Learned potentials relaxed some other structures of this formula and put them higher, and DFT didn't calculate them, so one may still be lower."]}, "run_times": {"this_property": ["Our DFT code, r²SCAN single point with density of states (9 atoms, 324 k-points, 1,600-point k-mesh for the density of states): 32 s on 16 vCPUs (AMD EPYC)."]}}